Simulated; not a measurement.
{"formula": "Nb2B3", "space_group": "Cmcm", "property": "Seebeck coefficient against doping and temperature", "of": {"carriers": "electrons"}, "method": {"name": "Boltzmann equation at a constant relaxation time, on HSE06's bands with spin–orbit coupling, as our own script fitted them to its levels and r²SCAN's", "program": "The DFT code and BoltzTraP2 26.3.1", "known_error": "In our tests on five undoped semimetals at 300 K, it had the wrong sign in two, and missed the measured coefficients by 8 to 79 μV/K, while it gave another, Fe₂VAl, a false gap of about 1 eV. In later tests with the DFT code on ScAs and WSi₂, whose bands overlap by over 1 eV, it had the right signs, and missed their small coefficients by up to 7 μV/K. Our only test on a doped crystal whose bands overlap by over 0.1 eV in r²SCAN was Cu₃SbSe₄, which is really a semiconductor, and there it missed measured coefficients by up to 370 μV/K."}, "notes": ["Each mass is that of one parabolic band with as many electrons and the same conductivity or Seebeck coefficient. Those are of the electrons alone, and count the undoped crystal's own among them.", "The values without an axis are for grains of all orientations side by side.", "While one sign of carrier conducts, the coefficient depends on how the relaxation time changes with energy, and not on its length. The second set of values has scattering in proportion to the density of states, which in doped crystals missed measurements by more, nearly always falling short, and sometimes had the wrong sign. Among undoped semimetals it had the measured sign in CoSi, NbP, NbAs, TaAs and ScAs, but on r²SCAN's bands not in Fe₂VAl.", "Doping only moves the Fermi level in the static crystal's bands, which is crude at 10²¹ per cm³. Phonon drag and polarons are left out, and whether the crystal can be so doped or so heated isn't calculated."], "caution": "Some of these results are doubtful; see the notes after them.", "structure": {"cell": {"a": 3.308, "b": 19.487, "c": 3.128}, "sites": [["Nb", "4c", 0, 0.0689, 0.25], ["Nb", "4c", 0, 0.7975, 0.25], ["B", "4c", 0, 0.3844, 0.25], ["B", "4c", 0, 0.477, 0.25], ["B", "4c", 0, 0.6652, 0.25]], "relaxed_in": "r²SCAN", "starting_structure": "a calculated one from the Materials Project"}, "values": {"seebeck_coefficient_microvolt_per_K": null}, "ground_state": {"method": "r²SCAN", "program": "dft", "energy_above_hull_meV_per_atom": 0, "magnetic_order": "none"}, "notes_on_the_results": {"notes": ["The interpolation misses further points by about 38 meV, which is more than our check allows. So the figures are only a guide, and aren't counted as this crystal's values.", "The bands are r²SCAN's, corrected by a fit to HSE06's own levels at 77 k-points. Near the edges the fit misses a point that is left out of it by about 7 meV, on average.", "The bands have an overlap of 4.11 eV, against an overlap of 3.57 eV in r²SCAN with spin–orbit coupling. A narrow gap or an overlap can change much with the method, and these results with it.", "Within 0.3 eV of their bottom, the conduction bands have minima at a point near k = (0, 0.83, 0.5) (2 valleys). Here k is in the reciprocal axes of the conventional cell. Valleys with a barrier of under 15 meV between them count as one.", "BoltzTraP2 interpolated the bands from 770 k-points that symmetry leaves distinct, and misses further points in and around the overlap by about 38 meV.", "If the real crystal has a gap, even HSE06 may leave it too narrow or closed, since the structure was relaxed without one, which can move the bonds that set it.", "The undoped crystal's own electrons and holes change the coefficient by 10 μV/K or more up to 10²¹ per cm³ at 300 K, up to 10²¹ at 600 K and up to 10²¹ at 900 K, and the second set's often at heavier doping and lower temperature too. Those values, of which some even have their sign reversed, hang on the overlap, and on giving electrons and holes the same relaxation time.", "The undoped values hang on the overlap, and the coefficient above all on the assumption that electrons and holes have the same relaxation time. At 900 K the two sets disagree even in its sign, so the bands alone don't settle it.", "The highest power factor is sought among the dopings of 10¹⁷ to 10²¹ per cm³ that give the coefficient the carriers' own sign, and leave the Fermi level within 0.5 eV of the overlap. At 600 and 900 K it is still rising at one of those limits. At 300 K there is no such doping. At 600 and 900 K its coefficient is under 100 μV/K in size, so the carriers' own conduction of heat would leave a poor thermoelectric."]}, "run_times": {"this_property": ["r²SCAN+SOC single point with band energies, 11 runs (10 atoms, 640 k-points): from 13 s (bands at 45 k-points) to 28 s (bands at 135 k-points) on 16 vCPUs (AMD EPYC), summing to 3.3 min.", "Gaussian-process model of a hybrid's correction to the bands, 4 runs: 1 s each on 4 vCPUs (Intel Xeon), summing to 4 s.", "HSE06+SOC single point with band energies, 3 runs (10 atoms, 60 k-points, light settings): from 5.6 min (bands at 18 k-points) to 6.5 min (bands at 23 k-points) on 16 vCPUs (AMD EPYC), summing to 18 min.", "BoltzTraP2, band interpolation and Boltzmann transport (10 atoms, 17 bands, 770 irreducible k-points): 43 s on 4 vCPUs (Intel Xeon).", "BoltzTraP2, band interpolation and search for valleys (10 atoms, 17 bands, 770 irreducible k-points): 28 s on 4 vCPUs (Intel Xeon).", "Together these used 5.8 vCPU-hours."]}}